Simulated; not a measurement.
{"formula": "MgP2", "space_group": "P4_32_12", "property": "point defect", "of": {"defect": "N on P's site", "site": ["P", "8b", 0.0191, 0.0225, 0.6272]}, "method": {"name": "HSE06 supercell at one k-point, with the atoms held where r²SCAN left them after a search in PBEsol, and corrected for its size", "program": "VASP 6.6.1, with our DFT code for the band gap and the permittivities, and pydefect 0.10.1 for the correction"}, "notes": ["An electron that might trap itself beside it wasn't sought. Only the nearest neighbours are listed, so longer bonds may be left out.", "The remaining notes are on the crystal's structure and ground state.", "The gap in r²SCAN is typically 20 to 30% too narrow, by our tests."], "values": {"host_band_gap_eV": 2.15, "stable_charges": [0], "transition_levels": []}, "structure": {"cell": {"a": 5.31, "c": 19.639}, "sites": [["Mg", "8b", 0.1256, 0.3535, 0.1991], ["P", "8b", 0.0191, 0.0225, 0.6272], ["P", "8b", 0.196, 0.7199, 0.436]], "relaxed_in": "r²SCAN", "starting_structure": "a guess, made by putting other elements into another crystal's structure, and relaxing or resizing it with learned potentials"}, "ground_state": {"method": "r²SCAN", "program": "our DFT code", "energy_above_hull_meV_per_atom": 60, "magnetic_order": "none"}, "notes_on_the_results": {"notes": ["Charges from +2 to −2 were calculated, in a supercell of 96 atoms whose images lie 10.6 Å apart. There, at one mean-value k-point, away from Γ, VASP relaxed 20 defect structures with PBEsol, and then, with r²SCAN, the best at each charge that the defect held. A relaxation stops, often at its first step in the second functional, once it is predicted to gain under 4 meV more in the first or 8 meV in the second, and that gain is counted. One that runs out of steps may have up to 50 meV left. The size correction (after Kumagai and Oba) uses a static permittivity of 8.1 to 8.8 by axis. Of two sites it is on the one that is lowest at a charge of 0, by 0.12 eV in PBEsol. Its other charges were started only there, and on another site its levels may differ.", "VASP then ran HSE06 on two of the defect's structures and on the perfect cell, with the atoms held. Those are the states that were stable in r²SCAN or might become so, and the hybrid hasn't tested any other charge. The valence-band top is the perfect cell's highest level, moved by r²SCAN's step from its k-point to the true top, and the gap of 2.2 eV is HSE06's by our DFT code.", "The defect is neutral at every Fermi level, with no level found in the gap. No positive state was found to be stable in the gap. No negative state was found to be stable in the gap (though the crossing (0/−2) lies only 0.27 eV inside the conduction band).", "Counting from the valence-band top, the study from r²SCAN's energies, in the same gap, has no level in the gap.", "At a charge of 0, it has 2 P at 1.77 to 1.80 Å and 2 Mg at 2.18 to 2.21 Å, where P had 2 P at 2.17 to 2.22 Å and 2 Mg at 2.57 Å."], "on_the_method": {"known_error": "This sort of defect wasn't checked systematically, but donors' levels deeper than 0.1 eV were 0.3 eV from measured ones on average, and anion vacancies' 0.5 eV."}}, "run_times": {"this_property": ["Our DFT code, r²SCAN single point (24 atoms, 18 k-points): 14 s on 4 vCPUs (AMD EPYC).", "Our DFT code, HSE06 single point with band energies (24 atoms, 18 k-points, bands at 3 k-points): 2.5 min on 16 vCPUs (Intel Xeon).", "Our DFT code, r²SCAN single point with band energies (24 atoms, 36 k-points, bands at 4 k-points): 16 s on 4 vCPUs (AMD EPYC).", "Our DFT code, r²SCAN DFPT Γ-point phonons, permittivity and Born charges with their ground state (24 atoms, 32 k-points, further k-points of its own for the field's response): 2.0 min on 16 vCPUs (AMD EPYC).", "pydefect, finite-size charge corrections, 17 runs: 3 s each on 4 vCPUs (AMD EPYC), summing to 51 s.", "Its runs, timed or not, include those on the perfect crystal, and the semilocal search for the defect's structures."]}}